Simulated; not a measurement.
{"formula": "HfTa3Ni2", "space_group": "Fmm2", "property": "plasma frequency and Fermi velocity", "method": {"name": "r²SCAN", "program": "The DFT code and BoltzTraP2 26.3.1", "known_error": "In our tests on 28 metals, its plasma frequencies missed the measured ones by 13% in the median and were mostly too high, most of all in the magnets Fe and FeSn, at 1.7 and 2.6 times the measured."}, "notes": ["BoltzTraP2 interpolated the bands from 832 irreducible k-points. The sums over the Fermi surface are at 300 K, without spin–orbit coupling. The plasma frequency is Drude's, unscreened. All electrons are taken to have one mean free path λ, which isn't calculated. Correlations that make electrons heavier are left out."], "values": {"plasma_frequency_eV": 3.52, "rms_fermi_velocity_1e5_m_per_s": 2.69, "resistivity_times_mean_free_path_1e-16_ohm_m2": 11.5, "lowest_plasma_frequency_eV": 3.22, "highest_plasma_frequency_eV": 3.68, "resistivity_times_mean_free_path_along_best_axis_1e-16_ohm_m2": 10.4, "resistivity_times_mean_free_path_along_worst_axis_1e-16_ohm_m2": 13.5}, "structure": {"cell": {"a": 4.904, "b": 8.81, "c": 8.834}, "sites": [["Hf", "4a", 0, 0, 0], ["Ta", "4a", 0, 0, 0.3183], ["Ta", "8c", 0, 0.1596, 0.6594], ["Ni", "8b", 0.25, 0.25, 0.4079]], "relaxed_in": "r²SCAN", "starting_structure": "a calculated one from the Open Quantum Materials Database"}, "ground_state": {"method": "r²SCAN", "program": "dft", "energy_above_hull_meV_per_atom": 45, "magnetic_order": "none"}, "notes_on_the_results": {"notes": ["The plasma frequency is 3.68 eV along a, 3.62 along b and 3.22 along c, with a root mean square of 3.52. On their own k-mesh, these sums have 1.04 states per eV and atom at the Fermi level.", "The resistivity times λ is 10.4 × 10⁻¹⁶ Ω m² along a, 11.1 along b and 13.5 along c, with a harmonic mean of 11.5."]}, "run_times": {"this_property": ["r²SCAN single point with band energies, 3 runs (6 atoms, 8×8×8 k-mesh): from 13 s (bands at 136 k-points) to 95 s (bands at 320 k-points) on 4 vCPUs, summing to 2.3 min.", "r²SCAN single point with band energies, 2 runs (6 atoms, 8×8×8 k-mesh): 19 s (bands at 428 k-points) and 28 s (bands at 832 k-points) on 16 vCPUs (Intel Xeon).", "BoltzTraP2, band interpolation and Boltzmann transport, 3 runs (6 atoms, 5 bands): from 4 s (136 irreducible k-points) to 6 s (832 irreducible k-points) on 4 vCPUs (AMD EPYC), summing to 14 s.", "Together these used 23 vCPU-minutes."]}}